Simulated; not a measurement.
{"formula": "Rb2PbPuSe4", "space_group": "P2/m", "property": "effective masses", "method": {"name": "r²SCAN+rVV10 without spin–orbit coupling or phonons, as the bare bands' conductivity masses, averaged over each edge's carriers at 300 K", "program": "The DFT code and BoltzTraP2 26.3.1", "known_error": "We have no test on magnets or on bands as narrow as its electrons', whose masses depend strongly on the functional, and whose real carriers often hop as small polarons."}, "notes": ["A carrier's mass is the harmonic mean over directions.", "The distance to the next band is the least at one k-point, among the states within 0.1 eV of the edge.", "The moments are held in their order, which a real crystal may have lost at 300 K. Another order, even of nearly the same energy, can halve or double a heavy mass.", "Values are capped at 50 mₑ. A heavier mass is only rough, and the interpolation's noise can make it far too light.", "In reality an actinide's 5f bands are much changed by spin–orbit coupling and by correlation, which are left out, so the figures for any edge that is made of them are only a rough guide.", "The remaining notes are on the crystal's structure and ground state.", "A partly filled 5f shell has several states in r²SCAN, and a calculation can end in one that is up to 0.1 eV per atom above the lowest, with another gap and another ranking of the magnetic orders.", "r²SCAN puts the filled 5f levels of plutonium too high and the empty ones too low, so the real gap may be much wider than r²SCAN's.", "r²SCAN+rVV10 can choose the wrong magnetic order, or give one to a crystal that really has none."], "caution": "Some of these results are doubtful; see the notes after them.", "values": {"electron_mass_mₑ": 8.3, "electron_masses_by_direction_mₑ": {"along b": 3.2, "along c": 22, "normal to the bc plane": "over 50"}, "electron_density_of_states_mass_mₑ": 6.1, "effective_density_of_conduction_states_at_300_K_per_cm3": 3.8e+20, "distance_to_the_next_conduction_band_of_its_spin_eV": 0.08, "hole_mass_mₑ": 1.0, "hole_masses_by_direction_mₑ": {"at 5° from a": 0.52, "along b": 1.5, "at 5° from the normal to the ab plane": 3.9}, "hole_density_of_states_mass_mₑ": 1.2, "effective_density_of_valence_states_at_300_K_per_cm3": 3.4e+19, "distance_to_the_next_valence_band_of_its_spin_eV": 0.32}, "structure": {"cell": {"a": 7.56, "b": 4.338, "c": 8.186, "beta": 107.46}, "sites": [["Rb", "1a", 0, 0, 0], ["Rb", "1e", 0.5, 0.5, 0], ["Pb", "1f", 0, 0.5, 0.5], ["Pu", "1g", 0.5, 0, 0.5], ["Se", "2m", 0.2585, 0, 0.702], ["Se", "2n", 0.2853, 0.5, 0.3036]], "relaxed_in": "r²SCAN+rVV10", "starting_structure": "a calculated one from the Alexandria database"}, "ground_state": {"method": "r²SCAN+rVV10", "program": "dft", "energy_above_hull_meV_per_atom": 0, "magnetic_order": "antiferromagnetic"}, "notes_on_the_results": {"notes": ["Electrons: 3.16 mₑ along b, 22.5 along c and 760 normal to the bc plane, with a harmonic mean of 8.29. Their density-of-states mass, with all bands and valleys, is 6.11 mₑ. At the edge's own wavevector, the next band of its spin lies 0.09 eV higher. Among the states within 0.1 eV of the edge, that vertical distance falls to about 0.08 eV.", "The gap of these bands, 0.31 eV, is well under HSE06's, 0.75, so their edges may be other states than the real ones, or have other shapes.", "The magnetic cell is twice as large as the crystal's primitive cell. That folds the bands, so the next band can be the same one, brought from another wavevector.", "The remaining notes are on the crystal's structure and ground state.", "The ground state's moments on plutonium are the spins alone, without the orbital moments that spin–orbit coupling brings. The real moments on plutonium, and their order, may be quite different, or they may vanish."]}, "run_times": {"this_property": ["r²SCAN+rVV10 single point with band energies, 6 runs (16 atoms, 80 k-points, spin-polarised): from 3.2 min (bands at 49 k-points) to 12 min (bands at 320 k-points) on 16 vCPUs (Intel Xeon), summing to 34 min.", "BoltzTraP2, band interpolation and Boltzmann transport (16 atoms, 12 bands, 538 irreducible k-points): 20 s on 4 vCPUs (AMD EPYC).", "Together these used 9.2 vCPU-hours."]}}